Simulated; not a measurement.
{"formula": "KH", "space_group": "Fm-3m", "property": "spin–orbit splittings at the band edges", "method": {"name": "r²SCAN with spin–orbit coupling", "program": "dft", "known_error": "In our tests on 11 semiconductors with no atom heavier than tellurium, r²SCAN's split-off energies were typically 5% under the measured ones (in Carrier and Wei, arXiv:cond-mat/0403409), while its gaps are usually too narrow, and its spin splittings have had only one test against measurement (Sakano et al., arXiv:1205.3005)."}, "notes": ["The bands, and so the gap, were made self-consistent with spin–orbit coupling, with no atom moved.", "The crystal has an inversion, which with time reversal keeps every level twofold, so no band's spins are split.", "The remaining notes are on the crystal's structure and ground state.", "The gap in r²SCAN is typically 20 to 30% too narrow, by our tests."], "caution": "The crystal's structure or ground state is in some doubt; see the notes after the results.", "structure": {"cell": {"a": 5.658}, "sites": [["K", "4a", 0, 0, 0], ["H", "4b", 0.5, 0.5, 0.5]], "relaxed_in": "r²SCAN", "starting_structure": "a measured one from the Crystallography Open Database"}, "values": {"r²SCAN_gap_without_the_coupling_eV": 3.88, "r²SCAN_gap_with_the_coupling_eV": 3.88, "valence_top_at": "L", "conduction_bottom_at": "L", "valence_spin_splitting_meV": 0, "valence_spin_splitting_coefficient_α_eV_Å": 0, "conduction_spin_splitting_meV": 0, "conduction_spin_splitting_coefficient_α_eV_Å": 0}, "ground_state": {"method": "r²SCAN", "program": "dft", "energy_above_hull_meV_per_atom": 0, "magnetic_order": "none"}, "notes_on_the_results": {"notes": ["Without the coupling, neither edge is a threefold level that lies clear of the other bands, so no split-off energy is given.", "The remaining notes are on the crystal's structure and ground state.", "Learned potentials relaxed some other structures of this formula and put them higher, and DFT didn't calculate them, so one may still be lower."]}, "run_times": {"this_property": ["r²SCAN+SOC single point with band energies (2 atoms, 6×6×6 k-mesh, with a search for the band edges): 4 s on 4 vCPUs (Intel Xeon)."]}}